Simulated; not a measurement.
{"formula": "SrTiSiO5", "space_group": "C2/c", "property": "point defect", "of": {"defect": "Al on Si's site"}, "method": {"name": "HSE06 supercell at one k-point, with the atoms held where r²SCAN left them after a search in PBEsol, and corrected for its size", "program": "VASP 6.6.1, with our DFT code for the band gap and the permittivities, and pydefect 0.10.1 for the correction", "known_error": "Only two deep acceptors' levels were checked, which were 0.06 and 0.13 eV deeper than measured; it binds localised holes less deeply than our study in r²SCAN, by up to 2 eV in the widest gaps."}, "notes": ["Charges from +3 to −1 were calculated, in a supercell of 80 atoms whose images lie 10.0 Å apart. There, at one mean-value k-point, away from Γ, VASP relaxed 16 defect structures with PBEsol, and then, with r²SCAN, the best at each charge that the defect held. A relaxation stops, often at its first step in the second functional, once it is predicted to gain under 4 meV more in the first or 8 meV in the second, and that gain is counted. One that runs out of steps may have up to 50 meV left. The size correction (after Kumagai and Oba) uses a static permittivity of 15 to over 200 by axis.", "VASP then ran HSE06 on six of the defect's structures and on the perfect cell, with the atoms held. Those are the states that were stable in r²SCAN or might become so, and the hybrid hasn't tested any other charge. The valence-band top is the perfect cell's highest level, moved by r²SCAN's step from its k-point to the true top, and the gap of 4.5 eV is HSE06's by our DFT code.", "Each charge's spin was chosen at a k-point that splits degenerate levels, and in PBEsol unless another came close there, so a higher one may be the true one. Only the nearest neighbours are listed, so longer bonds may be left out.", "In such a compound of Ti, HSE06's gap may be too wide as well as too narrow, and the levels' depths err with it.", "The remaining notes are on the crystal's structure and ground state.", "In a wide-gap oxide of Ti, V, Nb, Ta, Mo or W, the gap in r²SCAN is typically 0 to 15% below the measured edge of absorption, by our tests."], "caution": "Some of these results are doubtful; see the notes after them.", "structure": {"cell": {"a": 6.701, "b": 8.917, "c": 7.115, "beta": 113.64}, "sites": [["Sr", "4e", 0, 0.3314, 0.25], ["Ti", "4a", 0, 0, 0], ["Si", "4e", 0, 0.6858, 0.25], ["O", "4e", 0, 0.0611, 0.25], ["O", "8f", 0.0929, 0.2091, 0.6133], ["O", "8f", 0.1892, 0.4262, 0.9047]], "relaxed_in": "r²SCAN", "starting_structure": "a calculated one from the Alexandria database"}, "values": {"host_band_gap_eV": 4.52, "stable_charges": [3, -1], "further_charges_may_be_stable": true, "transition_levels": [{"charges": "+3/-1", "above_valence_band_eV": 1.03, "below_conduction_band_eV": 3.49}]}, "ground_state": {"method": "r²SCAN", "program": "our DFT code", "energy_above_hull_meV_per_atom": 4, "magnetic_order": "none"}, "notes_on_the_results": {"notes": ["As the Fermi level rises through the gap, the defect's charge goes from +3 to −1. (+3/−1) lies 1.03 eV above the valence-band top and 3.49 eV below the conduction-band bottom. It takes more than one electron at once (negative U), and there the charge +2 lies 0.36 eV higher, +1 lies 0.26 eV higher and 0 lies 0.06 eV higher.", "Counting from the valence-band top, the study from r²SCAN's energies, in the same gap, has (+3/0) at 0.91 eV; (0/−1) at 1.07 eV. That study's energy at a charge of 0 isn't plain r²SCAN's, whose self-interaction tends to spread a carrier. The trapped hole's energy is taken from its orbital, as calculated in the same structure without that carrier.", "At a charge of −1, it has 4 O at 1.76 Å, where Si had 4 O at 1.64 Å. At a charge of +3, with two unpaired electrons and 69% of the atoms' spin on two O, it has 4 O at 1.72 to 1.84 Å, where Si had 4 O at 1.64 Å (of which 1 O is now 2.31 Å away), and lies 1.2 Å off the site, and one O atom has moved 1.4 Å off its site, and two O have formed a bond of 1.36 Å.", "At a charge of +2, HSE06 leaves a force of 1.1 eV/Å, net of any in the perfect cell, on an atom of a localised state that misses being stable by 0.36 eV, so that state might gain up to some tenths of an eV by relaxing. With self-interaction taken out, the study in r²SCAN traps a hole 1.07 eV from the valence-band top, at a charge of 0. Methods can differ by half an eV or more on such a carrier, even on one structure."]}, "run_times": {"this_property": ["Our DFT code, r²SCAN single point (16 atoms, 48 k-points): 9 s on 4 vCPUs (AMD EPYC).", "Our DFT code, HSE06 single point with band energies (16 atoms, 30 k-points, bands at 5 k-points): 71 s on 16 vCPUs (AMD EPYC).", "Our DFT code, r²SCAN single point with band energies (16 atoms, 120 k-points, bands at 4 k-points): 14 s on 4 vCPUs (AMD EPYC).", "Our DFT code, r²SCAN DFPT Γ-point phonons, permittivity and Born charges with their ground state (16 atoms, 48 k-points, further k-points of its own for the field's response): 31 s on 16 vCPUs (AMD EPYC).", "Our DFT code, r²SCAN DFPT Γ-point phonons with their ground state (16 atoms, 192 k-points): 63 s on 16 vCPUs (AMD EPYC).", "pydefect, finite-size charge corrections, 27 runs: 2 to 5 s each on 4 vCPUs (Intel Xeon), summing to 81 s.", "Its runs, timed or not, include those on the perfect crystal, and the semilocal search for the defect's structures."]}}